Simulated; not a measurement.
{"formula": "Nd2NCl3", "space_group": "Pbcn", "property": "surface energy and band edges", "of": {"face": "(1 1 0)", "termination": "half a plane of Cl, with Cl at 0.86 Å beneath it as cut"}, "method": {"name": "r²SCAN on a slab, with HSE06 for the band edges that are marked so", "program": "our DFT code", "known_error": "In our tests on ten faces, ionisation energies were on average 0.4 eV off in HSE06 and 0.8 in r²SCAN, and up to 1.1 and 1.7 too low (MgO), and seven faces' affinities 0.3 and 0.4 eV off on average, and up to 0.9 and 1.2; the surface energy is untested."}, "notes": ["The band edges are the crystal's own, and leave out the face's states in the gap.", "The cut leaves half of one plane on each side, and a face that ends in a whole plane can have very different values.", "The cut breaks 12.6 Nd–Cl (2.94 to 3.01 Å) bonds per nm², for the two new faces together.", "The band edges leave out the 4f levels of Nd, which may really lie in the gap and set the ionisation energy or the affinity.", "The slab is bare and stoichiometric. A learned potential (PET-OMat) chose its cut and starting positions, from which r²SCAN relaxed it, with its middle held. A reconstruction may have been missed.", "The remaining notes are on the crystal's structure and ground state.", "Nd is calculated as trivalent, with its 4f electrons held in the core, so their moment and levels are left out. Its PAW file is pslibrary's, regenerated with an added f projector that was set by agreement with VASP.", "The gap in r²SCAN is usually too narrow, but the 4f levels that are left out, above all Pr's and Tb's, can really lie inside a wide gap, and make the real one narrower still."], "caution": "The crystal's structure or ground state is in some doubt; see the notes after the results.", "structure": {"cell": {"a": 13.475, "b": 6.88, "c": 6.273}, "sites": [["Nd", "8d", 0.0921, 0.1759, 0.0058], ["N", "4c", 0, 0.9925, 0.25], ["Cl", "4c", 0, 0.5017, 0.25], ["Cl", "8d", 0.2173, 0.1418, 0.3991]], "relaxed_in": "r²SCAN", "starting_structure": "a calculated one from the Materials Project", "slab": {"atoms": 72, "thickness_A": 18.4, "surface_cell": {"a": 6.27, "b": 15.13, "gamma": 90.0}}}, "values": {"surface_energy_J_per_m2": 0.39, "ionisation_energy_eV": 6.39, "electron_affinity_eV": 2.63, "ionisation_energy_hse06_eV": 6.87, "electron_affinity_hse06_eV": 2.42, "gap_at_face_eV": 3.64, "empty_surface_states_below_conduction_bottom_eV": 0.11, "tensile_surface_stress_averaged_over_directions_N_per_m": 0.3, "outer_atoms_move_out_from_slab_middle_A": {"Cl": -0.2}}, "ground_state": {"method": "r²SCAN", "program": "our DFT code", "energy_above_hull_meV_per_atom": 0, "magnetic_order_without_4f_moments": "none"}, "notes_on_the_results": {"notes": ["Another cut of this face gives 0.37 J/m².", "The remaining notes are on the crystal's structure and ground state.", "Learned potentials relaxed some other structures of this formula and put them higher, and DFT didn't calculate them, so one may still be lower."]}, "run_times": {"this_property": ["The learned potential PET-OMat, first guess at the structure, which DFT may not use (24 atoms): 11 s on 4 vCPUs (AMD EPYC).", "The learned potential PET-OMat, screening and relaxations of candidate slabs, 3 runs (at most 128 atoms): from 1.8 min (1 face) to 8.4 min (14 faces) on 16 vCPUs, summing to 12 min.", "Our DFT code, r²SCAN relaxation in a fixed cell, 8 runs (cell with vacuum): from 19 s (24 atoms, 9 k-points, 5 steps) to 62 s (72 atoms, 6 k-points, 6 steps) on 16 vCPUs (AMD EPYC), summing to 5.4 min.", "Our DFT code, r²SCAN single point, 7 runs: from 23 s (24 atoms, 4 k-points, cell with vacuum) to 44 s (48 atoms, 2 k-points, cell with vacuum) on 4 vCPUs (AMD EPYC), summing to 3.9 min.", "Our DFT code, r²SCAN single point, 8 runs (cell with vacuum): from 8 s (48 atoms, 2 k-points) to 80 s (72 atoms, 8 k-points) on 16 vCPUs, summing to 5.0 min.", "Our DFT code, r²SCAN single point with band energies, 4 runs (cell with vacuum): from 43 s (48 atoms, 12 k-points, bands at 16 k-points) to 88 s (72 atoms, 8 k-points, bands at 17 k-points) on 16 vCPUs (AMD EPYC), summing to 4.4 min.", "Our DFT code, r²SCAN single point with band energies, 2 runs (24 atoms, bands at 1 k-point): 14 s (8 k-points) and 18 s (18 k-points) on 4 vCPUs (AMD EPYC).", "Our DFT code, HSE06 single point with band energies (24 atoms, 8 k-points, bands at 3 k-points): 2.2 min on 16 vCPUs (AMD EPYC).", "Our DFT code, HSE06 single point, 4 runs (cell with vacuum): from 2.3 min (24 atoms, 4 k-points) to 37 min (48 atoms, 2 k-points) on 16 vCPUs, summing to 72 min.", "Together these used 27 vCPU-hours.", "These runs were for 4 cuts of its faces together."]}}